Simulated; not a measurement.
{"formula": "YBO2Te", "space_group": "Cmc2_1", "property": "electric field gradients and quadrupole couplings", "method": {"name": "r²SCAN", "program": "dft", "known_error": "In our tests on 74 crystals, 83 quadrupole couplings of various elements lay typically 10% from the measured ones, and within 25% four times in five, though small ones can be far off."}, "notes": ["The gradients are for atoms at rest. Vzz is the tensor's principal value of largest size. A coupling is the size of eQVzz/h, for the isotope's tabulated quadrupole moment Q (Stone, IAEA, INDC(NDS)-0833, 2021). A site's number counts its element's sites in the structure's order.", "Spin–orbit coupling is left out, which can move the gradients at and beside Te. In our tests it moved some heavy elements' by next to nothing, and Bi's in Bi₂Se₃ by over half.", "The remaining notes are on the crystal's structure and ground state.", "The gap in r²SCAN is typically 20 to 30% too narrow, by our tests."], "caution": "Some of these results are doubtful; see the notes after them.", "values": {"sites": {"Y": {"Vzz_1e21_V_per_m2": -6.58, "asymmetry": 0.58}, "B": {"Vzz_1e21_V_per_m2": 2.49, "asymmetry": 0.54, "Vzz_axis": "along a", "isotope": "11B", "quadrupole_coupling_size_MHz": 2.44, "highest_NQR_line_MHz": 1.28}, "O1": {"Vzz_1e21_V_per_m2": 8.07, "asymmetry": 0.13, "isotope": "17O", "quadrupole_coupling_size_MHz": 4.99, "highest_NQR_line_MHz": 1.49}, "O2": {"Vzz_1e21_V_per_m2": -4.33, "asymmetry": 0.96, "isotope": "17O", "quadrupole_coupling_size_MHz": 2.68, "highest_NQR_line_MHz": 0.714}, "Te": {"Vzz_1e21_V_per_m2": 6.48, "asymmetry": 0.09}}}, "structure": {"cell": {"a": 6.101, "b": 16.483, "c": 4.229}, "sites": [["Y", "4a", 0, 0.1783, 0], ["B", "4a", 0, 0.0403, 0.4151], ["O", "4a", 0, 0.0308, 0.0871], ["O", "4a", 0, 0.1164, 0.5153], ["Te", "4a", 0, 0.3227, 0.5057]], "relaxed_in": "r²SCAN", "starting_structure": "a guess, made by putting other elements into another crystal's structure, and relaxing or resizing it with learned potentials"}, "ground_state": {"method": "r²SCAN", "program": "dft", "energy_above_hull_meV_per_atom": 0, "magnetic_order": "none"}, "notes_on_the_results": {"notes": ["By Löwdin's projections, B's p orbital along the axis of Vzz holds 0.49 electrons, and the two across it 0.62 each on average. These counts move charge from anions to cations, so they compare only between sites with like neighbours, and to about 0.03 electron. In our tests an imbalance of under 0.2 electron followed the gradient poorly.", "Where the asymmetry is near 1, Vzz's sign and axis say little."]}, "run_times": {"this_property": ["r²SCAN single point with electric field gradients (10 atoms, 192 k-points): 15 s on 4 vCPUs (AMD EPYC).", "r²SCAN single point (10 atoms, 192 k-points): 22 s on 4 vCPUs (AMD EPYC).", "Together these used 2.5 vCPU-minutes."]}}